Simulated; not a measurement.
{"formula": "Y2TaIr4Ga3", "space_group": "P-4m2", "property": "Mössbauer parameters", "of": {"nucleus": "193Ir"}, "method": {"name": "r²SCAN", "program": "dft", "known_error": "These runs use's own PAW data, which differ from the ground state's."}, "notes": ["Spin–orbit coupling is left out, which can move the gradients at and beside Ta and Ir. In our tests it moved some heavy elements' by next to nothing, and Bi's in Bi₂Se₃ by over half."], "values": {"sites": {"Ir1": {"isomer_shift_mm_per_s": 0.02, "quadrupole_splitting_mm_per_s": 4.62, "Vzz_1e21_V_per_m2": 30.0, "asymmetry": 0, "Vzz_axis": "along c"}, "Ir2": {"isomer_shift_mm_per_s": 0.02, "quadrupole_splitting_mm_per_s": 4.12, "Vzz_1e21_V_per_m2": 26.7, "asymmetry": 0, "Vzz_axis": "along c"}, "Ir3": {"isomer_shift_mm_per_s": 1.72, "quadrupole_splitting_mm_per_s": -4.75, "Vzz_1e21_V_per_m2": -27.9, "asymmetry": 0.8, "Vzz_axis": "along c (towards a neighbouring Ga)"}}, "mean_isomer_shift_mm_per_s": 0.87}, "structure": {"cell": {"a": 4.163, "c": 10.635}, "sites": [["Y", "2g", 0, 0.5, 0.2782], ["Ta", "1a", 0, 0, 0], ["Ir", "1c", 0.5, 0.5, 0.5], ["Ir", "1d", 0, 0, 0.5], ["Ir", "2g", 0, 0.5, 0.86], ["Ga", "1b", 0.5, 0.5, 0], ["Ga", "2g", 0, 0.5, 0.6262]], "relaxed_in": "r²SCAN", "starting_structure": "a calculated one from the Alexandria database"}, "ground_state": {"method": "r²SCAN", "program": "dft", "energy_above_hull_meV_per_atom": 60, "magnetic_order": "none"}, "notes_on_the_results": {"notes": ["The parameters are for atoms at rest. Velocities are for the γ ray of 73 keV. The splitting has the sign of eQVzz, for the ground level's tabulated quadrupole moment Q of +751 mb (Stone, IAEA, INDC(NDS)-0833, 2021). A site's number counts its element's sites in the structure's order.", "By Löwdin's projections in the DFT code, Ir1's d orbitals hold 8.11 electrons, and dxy + dx²−y² − (dxz + dyz)/2 − dz² is −0.12, with z along the axis of Vzz; Ir2's d orbitals hold 8.10 electrons, and dxy + dx²−y² − (dxz + dyz)/2 − dz² is −0.15, with z along the axis of Vzz; Ir3's d orbitals hold 8.06 electrons, and dxy + dx²−y² − (dxz + dyz)/2 − dz² is +0.08, with z along the axis of Vzz. These counts move charge from anions to cations, so they compare only between sites with like neighbours, and to about 0.03 electron. A positive imbalance makes Vzz more positive, but uneven p orbitals, which aren't counted, often outweigh it.", "The isomer shift is against Ir metal, from the density at the nucleus by a straight line that is fitted to the measured shifts of 7 sites. So few sites make the known error itself unsure, and five of them are complex ions, which we calculated in salts of our own choice."]}, "run_times": {"this_property": ["r²SCAN single point with electric field gradients (10 atoms, 2,250 k-points): 3.5 min on 4 vCPUs (Intel Xeon).", "r²SCAN single point with electric field gradients on a coarser k-mesh as a check (10 atoms, 968 k-points): 2.7 min on 4 vCPUs (Intel Xeon).", "r²SCAN single point (10 atoms, 486 k-points): 89 s on 4 vCPUs (Intel Xeon).", "Together these used 31 vCPU-minutes."]}}